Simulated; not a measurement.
{"formula": "CaGaIO6", "space_group": "P-31c", "property": "refractive index and optical absorption", "method": {"name": "r²SCAN by independent particles, moved to HSE06's gap, without excitons, local fields, phonons or spin–orbit coupling", "program": "dft", "known_error": "In our tests on 54 crystals with direct gaps over 1.2 eV, it missed the refractive index measured below the gap by 3% on average, while Abbe numbers were about a quarter too high, and absorption near the edge was often only half the measured."}, "notes": ["If p, d or f levels of I form a band edge, spin–orbit coupling mixes them, which can brighten a weak or forbidden transition, though not one that parity forbids.", "The remaining notes are on the crystal's structure and ground state.", "The gap in r²SCAN is typically 20 to 30% too narrow, by our tests."], "structure": {"cell": {"a": 5.095, "c": 10.083}, "sites": [["Ca", "2b", 0, 0, 0], ["Ga", "2c", "1/3", "2/3", 0.25], ["I", "2d", "2/3", "1/3", 0.25], ["O", "12i", 0.0146, 0.3779, 0.6444]], "relaxed_in": "r²SCAN", "starting_structure": "a calculated one from the Alexandria database"}, "values": {"refractive_index_at_long_wavelengths": 1.81, "electronic_permittivity": 3.27, "refractive_index_at_589_nm": 1.83, "refractive_index_at_589_nm_by_polarisation": {"across c": 1.85, "along c": 1.8}, "birefringence_at_long_wavelengths": 0.046, "birefringence_at_589_nm": 0.049, "abbe_number": 48, "onset_of_direct_absorption_at_1_per_μm_eV": 5.09, "onset_above_band_gap_eV": 0.37, "onset_of_direct_absorption_at_10_per_μm_eV": 5.66, "direct_absorption_at_589_nm_per_μm": 0, "efficiency_of_an_ideal_solar_cell_0.5_μm_thick_by_direct_absorption_percent": 0.0}, "ground_state": {"method": "r²SCAN", "program": "dft", "energy_above_hull_meV_per_atom": 0, "magnetic_order": "none"}, "notes_on_the_results": {"notes": ["Every transition is moved up by 1.21 eV, which makes the least direct gap 4.80 eV, as in HSE06. The band gap in HSE06 is 4.72 eV, and without phonons nothing is absorbed between the two.", "The transition across r²SCAN's least direct gap, at Γ, is weak: its Kane energy 2|p|²/m is 0.11 eV, as a mean over polarisations (0.16 across c and 0.00 along c). That is summed over the 2 transitions within about 0.03 eV of the lowest. The first transition at that point whose mean Kane energy is 1 eV or more lies 0.49 eV higher.", "The polarisations' onsets lie close together: their spread, from where one reaches 1 per μm to where all do, is 0.01 eV.", "Up to 12 eV, the mean ε₂, smoothed by 0.1 eV, has peaks of 1.9 at 6.4 eV, 0.41 at 8.1 eV and 7.9 at 11.1 eV.", "The onsets share the error of HSE06's gap. In our tests on crystals other than halides to which it gave 4 to 6 eV, HSE06 missed 14 measured band gaps by 0.4 eV on average, nearly always too narrow, and 28 edges of absorption by as much, either way."]}, "run_times": {"this_property": ["HSE06 single point with band energies (18 atoms, 32 k-points, bands at 1 k-point): 17 s on 16 vCPUs (Intel Xeon).", "r²SCAN single point with independent-particle optics (18 atoms, 75 k-points, 137 bands, k·p interpolation between the k-points): 92 s on 4 vCPUs (Intel Xeon).", "r²SCAN single point with independent-particle optics (18 atoms, 75 k-points, 1 k-point for the optics, 41 empty bands): 28 s on 4 vCPUs (Intel Xeon).", "Together these used 13 vCPU-minutes."]}}